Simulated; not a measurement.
{"formula": "UIBr3", "space_group": "C2/m", "property": "lattice thermal conductivity", "of": {"temperature_K": 300}, "method": {"name": "the phonons' Boltzmann equation by relaxation times, with three-phonon and isotope scattering but none by spins, and wave-like tunnelling between branches, on forces from r²SCAN+rVV10", "program": "The DFT code and phono3py 4.13, with our own scripts for the force constants", "known_error": "In our tests near 300 K, some in PBEsol, crystals that were too anharmonic for this method or had imaginary modes came out at 0.3 to 4 times the measured value."}, "notes": ["I and Br are ordered here on sites with like surroundings, over which a real sample may mix them at random. The conductivity is the ordered model's. Scattering by disorder is left out, so the disordered alloy's may be several times lower, above all where it mixes unlike masses.", "The forces are those of the antiferromagnetic state that was calculated, at 0 K. Heat that the spins carry is left out, and so is their scattering of phonons. That scattering would lower the lattice's part, above all where the spins are disordered. In our test at 300 K, MnF₂, MnO and MnTe, and NiO and Fe₂O₃ with a U, came out at 0.7 to 1.4 times their measured conductivities, but Cr₂O₃ at 3.4 times.", "An element's sites are numbered in the order in which the structure lists them.", "Wavevectors q are in the reciprocal axes of the conventional cell.", "The vibrations are calculated without spin–orbit coupling, which can shift them with such heavy atoms.", "The remaining notes are on the crystal's structure and ground state.", "A partly filled 5f shell has several states in r²SCAN, and a calculation can end in one that is up to 0.1 eV per atom above the lowest, with another gap and another ranking of the magnetic orders.", "The ground state's moments on uranium are the spins alone, without the orbital moments that spin–orbit coupling brings. The real moments on uranium, and their order, may be quite different, or they may vanish.", "r²SCAN puts the filled 5f levels of uranium too high and the empty ones too low, so the real gap may be much wider than r²SCAN's, as it was by 1.5 to 2 eV in our tests of three dioxides.", "With spin–orbit coupling a gap in r²SCAN+rVV10 is usually too narrow, so it needn't be nearer the real one than the gap without.", "r²SCAN+rVV10 can choose the wrong magnetic order, or give one to a crystal that really has none."], "caution": "Some of these results are doubtful; see the notes after them.", "structure": {"cell": {"a": 11.52, "b": 8.798, "c": 7.28, "beta": 95.61}, "sites": [["U", "4i", 0.2026, 0, 0.4329], ["I", "4i", 0.0654, 0, 0.767], ["Br", "4i", 0.3365, 0, 0.1562], ["Br", "8j", 0.1371, 0.3074, 0.3378]], "relaxed_in": "r²SCAN+rVV10", "starting_structure": "a calculated one, made by putting other elements into a structure from the Materials Project or the Crystallography Open Database and relaxing it with the learned potential PET-OMat"}, "values": {"conductivity_W_per_m_K": null}, "ground_state": {"method": "r²SCAN+rVV10", "program": "dft", "energy_above_hull_meV_per_atom": 4, "magnetic_order": "antiferromagnetic"}, "notes_on_the_results": {"notes": ["The conductivity isn't settled, since the fitted force constants give imaginary phonons, among them one of 6i cm⁻¹ at q = (0, 0, 1/2) (in the Brillouin zone of C2/m), moving the atoms mostly along b, with 41% of its kinetic energy on Br (26% on Br2 and 15% on Br1), 38% on U and 22% on I, which may be the fit's error or a real instability.", "With the imaginary modes simply left out, phono3py gives 0.60 W/(m K) at 300 K, as a mean over directions, with principal values from 0.27 to 1.0. That is by relaxation times and tunnelling, and without four-phonon scattering. It may be far off, and counts as no value. In our test in DFT, five real crystals with modes of up to 110i cm⁻¹ came out at 0.3 to 1.9 times their measured conductivities.", "Its harmonic spectrum, by frozen waves, leaves it unsettled whether any mode is imaginary. The lowest came out at 6i cm⁻¹ at q = (0, 0, 1/2)."]}, "run_times": {"this_property": ["Drawing of randomly displaced supercells: 1 s on 4 vCPUs (AMD EPYC).", "r²SCAN+rVV10 single point, 74 runs (spin-polarised): from 47 s (60 atoms, 2 k-points) to 7.7 min (100 atoms, 2×2×2 k-mesh) on 16 vCPUs, summing to 2.7 h.", "PBEsol+U single point, 4 runs (20 atoms, spin-polarised): from 34 s (9 k-points, light settings) to 2.2 min (16 k-points) on 4 vCPUs (Intel Xeon), summing to 4.6 min.", "PBEsol+U search for the lowest filling of the orbitals, 2 runs (20 atoms, 4 k-points, spin-polarised, light settings): 25 s to 3.7 min each on 4 vCPUs (Intel Xeon).", "PBEsol+U relaxation, 3 runs (20 atoms, spin-polarised): from 47 s (16 k-points, 2 steps) to 2.1 min (16 k-points, 16 steps) on 16 vCPUs, summing to 4.0 min.", "PBEsol+U single point with band energies, 2 runs (20 atoms, 50 k-points, spin-polarised): 45 s (bands at 58 k-points) and 55 s (bands at 11 k-points) on 16 vCPUs.", "PBEsol+U DFPT permittivity and Born charges with their ground state (20 atoms, 24 k-points, 384-point k-mesh for the field's response in a reduced basis, spin-polarised): 15 min on 32 vCPUs (Intel Xeon).", "phono3py, harmonic phonons, after a fit of force constants to given forces (10 atoms, 882 q-points): 64 s on 16 vCPUs (Intel Xeon).", "phono3py, phonon Boltzmann transport by relaxation times with three-phonon scattering, after a fit of force constants to given forces (10 atoms, 882 q-points): 3.3 min on 16 vCPUs (AMD EPYC).", "Together these used 54 vCPU-hours."]}}